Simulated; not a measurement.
{"formula": "BiB3O6", "space_group": "Pca2_1", "property": "Raman spectrum", "method": {"name": "harmonic modes at Γ, from force constants, Born charges and Raman tensors by perturbation theory in r²SCAN, with Placzek's formula for a powder's areas at 532 nm and 300 K, off resonance", "program": "The DFT code, with our own scripts for the modes, their symmetries and their areas", "known_error": "In our tests on 40 insulators, half of 110 measured Raman lines were met within 1.4%, and nine in ten within 7%; the line of largest area was the one that is measured strongest in 8 of 10 crystals (whose spectra we took from memory), and no efficiency was set against a measured one."}, "notes": ["Strongest means of largest area. Widths aren't calculated, and a narrow line may stand taller.", "Only a few kinds of bond are examined in naming a mode's motion, so it may also stretch others.", "Polar modes are given at their transverse frequencies, with only the Raman area that is scattered within about 15 cm⁻¹ of those. Their longitudinal and oblique waves scatter at other frequencies, and are left out of the lines, the total and the shares.", "The vibrations are calculated without spin–orbit coupling, which can shift them with such heavy atoms.", "Stability away from Γ wasn't calculated.", "The remaining notes are on the crystal's structure and ground state.", "With spin–orbit coupling a gap in r²SCAN is usually too narrow, so it needn't be nearer the real one than the gap without."], "values": {"lines_allowed_by_symmetry": 117, "strongest_line_cm-1": 100, "strongest_line_percent_of_area": 23, "strongest_line_efficiency_1e-9_per_cm_per_sr": 140, "total_efficiency_1e-9_per_cm_per_sr": 610, "lines": [{"frequency_cm-1": 47, "symmetry": "B2", "area_percent_of_strongest": null, "kinetic_energy_and_motion": "Bi 92%"}, {"frequency_cm-1": 50, "symmetry": "A1", "area_percent_of_strongest": null, "kinetic_energy_and_motion": "Bi 85%"}, {"frequency_cm-1": 72, "symmetry": "A2", "area_percent_of_strongest": 9, "kinetic_energy_and_motion": "Bi 97%"}, {"frequency_cm-1": 73, "symmetry": "B1", "area_percent_of_strongest": "<1", "kinetic_energy_and_motion": "Bi 80%"}, {"frequency_cm-1": 74, "symmetry": "B1", "area_percent_of_strongest": 7, "kinetic_energy_and_motion": "Bi 92%"}, {"frequency_cm-1": 76, "symmetry": "A2", "area_percent_of_strongest": 9, "kinetic_energy_and_motion": "Bi 96%"}, {"frequency_cm-1": 92, "symmetry": "A2", "area_percent_of_strongest": 2, "kinetic_energy_and_motion": "Bi 73%, O 21%"}, {"frequency_cm-1": 100, "symmetry": "A1", "area_percent_of_strongest": 100, "kinetic_energy_and_motion": "O 48%, Bi 36%, B 16%"}, {"frequency_cm-1": 113, "symmetry": "B1", "area_percent_of_strongest": 4, "kinetic_energy_and_motion": "O 55%, Bi 26%, B 20%"}, {"frequency_cm-1": 113, "symmetry": "B2", "area_percent_of_strongest": 12, "kinetic_energy_and_motion": "O 51%, Bi 30%, B 18%"}, {"frequency_cm-1": 118, "symmetry": "B1", "area_percent_of_strongest": 8, "kinetic_energy_and_motion": "O 49%, Bi 37%"}, {"frequency_cm-1": 121, "symmetry": "B2", "area_percent_of_strongest": 2, "kinetic_energy_and_motion": "Bi 87%"}, {"frequency_cm-1": 127, "symmetry": "A2", "area_percent_of_strongest": "<1", "kinetic_energy_and_motion": "O 56%, Bi 24%, B 20%"}, {"frequency_cm-1": 128, "symmetry": "A1", "area_percent_of_strongest": 48, "kinetic_energy_and_motion": "Bi 97%"}, {"frequency_cm-1": 168, "symmetry": "B2", "area_percent_of_strongest": 5, "kinetic_energy_and_motion": "O 74%, B 17%"}, {"frequency_cm-1": 185, "symmetry": "A1", "area_percent_of_strongest": 28, "kinetic_energy_and_motion": "O 78%"}, {"frequency_cm-1": 206, "symmetry": "B2", "area_percent_of_strongest": 2, "kinetic_energy_and_motion": "O 71%, B 24%"}, {"frequency_cm-1": 227, "symmetry": "A2", "area_percent_of_strongest": 8, "kinetic_energy_and_motion": "O 91%"}, {"frequency_cm-1": 231, "symmetry": "B2", "area_percent_of_strongest": 1, "kinetic_energy_and_motion": "O 76%"}, {"frequency_cm-1": 232, "symmetry": "A1", "area_percent_of_strongest": 4, "kinetic_energy_and_motion": "O 78%, B 16%"}, {"frequency_cm-1": 237, "symmetry": "A1", "area_percent_of_strongest": 1, "kinetic_energy_and_motion": "O 91%"}, {"frequency_cm-1": 247, "symmetry": "B1", "area_percent_of_strongest": 3, "kinetic_energy_and_motion": "O 98%"}, {"frequency_cm-1": 252, "symmetry": "B2", "area_percent_of_strongest": "<1", "kinetic_energy_and_motion": "O 97%"}, {"frequency_cm-1": 273, "symmetry": "A2", "area_percent_of_strongest": "<1", "kinetic_energy_and_motion": "O 84%"}, {"frequency_cm-1": 295, "symmetry": "A2", "area_percent_of_strongest": "<1", "kinetic_energy_and_motion": "O 79%, B 17%"}, {"frequency_cm-1": 296, "symmetry": "B1", "area_percent_of_strongest": "<1", "kinetic_energy_and_motion": "O 90%"}, {"frequency_cm-1": 304, "symmetry": "A1", "area_percent_of_strongest": 20, "kinetic_energy_and_motion": "O 91%"}, {"frequency_cm-1": 314, "symmetry": "B2", "area_percent_of_strongest": 2, "kinetic_energy_and_motion": "O 93%"}, {"frequency_cm-1": 329, "symmetry": "B1", "area_percent_of_strongest": 6, "kinetic_energy_and_motion": "O 97%"}, {"frequency_cm-1": 330, "symmetry": "A1", "area_percent_of_strongest": 20, "kinetic_energy_and_motion": "O 92%"}, {"frequency_cm-1": 338, "symmetry": "A2", "area_percent_of_strongest": "<1", "kinetic_energy_and_motion": "O 95%"}, {"frequency_cm-1": 362, "symmetry": "B1", "area_percent_of_strongest": "<1", "kinetic_energy_and_motion": "O 77%, B 21%"}, {"frequency_cm-1": 366, "symmetry": "A2", "area_percent_of_strongest": "<1", "kinetic_energy_and_motion": "O 86%"}, {"frequency_cm-1": 394, "symmetry": "A1", "area_percent_of_strongest": 2, "kinetic_energy_and_motion": "O 93%"}, {"frequency_cm-1": 394, "symmetry": "B2", "area_percent_of_strongest": 1, "kinetic_energy_and_motion": "O 89%"}, {"frequency_cm-1": 395, "symmetry": "B1", "area_percent_of_strongest": 1, "kinetic_energy_and_motion": "O 83%, B 17%"}, {"frequency_cm-1": 403, "symmetry": "B2", "area_percent_of_strongest": "<1", "kinetic_energy_and_motion": "O 90%"}, {"frequency_cm-1": 414, "symmetry": "A2", "area_percent_of_strongest": "<1", "kinetic_energy_and_motion": "O 95%"}, {"frequency_cm-1": 417, "symmetry": "A1", "area_percent_of_strongest": 21, "kinetic_energy_and_motion": "O 95%"}, {"frequency_cm-1": 467, "symmetry": "A2", "area_percent_of_strongest": 2, "kinetic_energy_and_motion": "O 91%"}, {"frequency_cm-1": 467, "symmetry": "A1", "area_percent_of_strongest": 3, "kinetic_energy_and_motion": "O 92%"}, {"frequency_cm-1": 488, "symmetry": "B2", "area_percent_of_strongest": "<1", "kinetic_energy_and_motion": "O 96%"}, {"frequency_cm-1": 489, "symmetry": "B1", "area_percent_of_strongest": "<1", "kinetic_energy_and_motion": "O 96%"}, {"frequency_cm-1": 498, "symmetry": "A1", "area_percent_of_strongest": "<1", "kinetic_energy_and_motion": "O 76%, B 24%"}, {"frequency_cm-1": 499, "symmetry": "B1", "area_percent_of_strongest": "<1", "kinetic_energy_and_motion": "O 94%"}, {"frequency_cm-1": 499, "symmetry": "B2", "area_percent_of_strongest": "<1", "kinetic_energy_and_motion": "O 94%"}, {"frequency_cm-1": 514, "symmetry": "A2", "area_percent_of_strongest": 3, "kinetic_energy_and_motion": "O 79%, B 21%"}, {"frequency_cm-1": 529, "symmetry": "B1", "area_percent_of_strongest": 1, "kinetic_energy_and_motion": "O 87%"}, {"frequency_cm-1": 532, "symmetry": "A2", "area_percent_of_strongest": "<1", "kinetic_energy_and_motion": "O 76%, B 23%"}, {"frequency_cm-1": 532, "symmetry": "A1", "area_percent_of_strongest": 2, "kinetic_energy_and_motion": "O 64%, B 36%"}, {"frequency_cm-1": 546, "symmetry": "B2", "area_percent_of_strongest": "<1", "kinetic_energy_and_motion": "O 86%"}, {"frequency_cm-1": 559, "symmetry": "A2", "area_percent_of_strongest": "<1", "kinetic_energy_and_motion": "O 81%, B 19%"}, {"frequency_cm-1": 567, "symmetry": "A1", "area_percent_of_strongest": "<1", "kinetic_energy_and_motion": "O 84%, B 16%"}, {"frequency_cm-1": 580, "symmetry": "B1", "area_percent_of_strongest": "<1", "kinetic_energy_and_motion": "O 86%"}, {"frequency_cm-1": 590, "symmetry": "A2", "area_percent_of_strongest": "<1", "kinetic_energy_and_motion": "O 76%, B 24%"}, {"frequency_cm-1": 603, "symmetry": "B1", "area_percent_of_strongest": "<1", "kinetic_energy_and_motion": "O 76%, B 24%"}, {"frequency_cm-1": 606, "symmetry": "B2", "area_percent_of_strongest": "<1", "kinetic_energy_and_motion": "O 78%, B 22%"}, {"frequency_cm-1": 609, "symmetry": "A1", "area_percent_of_strongest": 2, "kinetic_energy_and_motion": "O 66%, B 34%"}, {"frequency_cm-1": 617, "symmetry": "A2", "area_percent_of_strongest": "<1", "kinetic_energy_and_motion": "O 84%, B 16%"}, {"frequency_cm-1": 621, "symmetry": "B1", "area_percent_of_strongest": "<1", "kinetic_energy_and_motion": "O 79%, B 21%"}, {"frequency_cm-1": 624, "symmetry": "B2", "area_percent_of_strongest": "<1", "kinetic_energy_and_motion": "O 62%, B 38%"}, {"frequency_cm-1": 632, "symmetry": "A2", "area_percent_of_strongest": "<1", "kinetic_energy_and_motion": "B 71%, O 29%; stretches B–O"}, {"frequency_cm-1": 633, "symmetry": "A1", "area_percent_of_strongest": 1, "kinetic_energy_and_motion": "B 74%, O 26%; stretches B–O"}, {"frequency_cm-1": 667, "symmetry": "B2", "area_percent_of_strongest": "<1", "kinetic_energy_and_motion": "O 69%, B 30%"}, {"frequency_cm-1": 700, "symmetry": "A1", "area_percent_of_strongest": "<1", "kinetic_energy_and_motion": "O 82%, B 18%"}, {"frequency_cm-1": 705, "symmetry": "B1", "area_percent_of_strongest": "<1", "kinetic_energy_and_motion": "O 56%, B 44%"}, {"frequency_cm-1": 708, "symmetry": "A2", "area_percent_of_strongest": "<1", "kinetic_energy_and_motion": "O 78%, B 22%"}, {"frequency_cm-1": 721, "symmetry": "A1", "area_percent_of_strongest": 2, "kinetic_energy_and_motion": "O 83%, B 17%; stretches B–O"}, {"frequency_cm-1": 727, "symmetry": "A2", "area_percent_of_strongest": "<1", "kinetic_energy_and_motion": "O 68%, B 32%; stretches B–O"}, {"frequency_cm-1": 734, "symmetry": "B2", "area_percent_of_strongest": "<1", "kinetic_energy_and_motion": "O 64%, B 36%; stretches B–O"}, {"frequency_cm-1": 741, "symmetry": "B1", "area_percent_of_strongest": "<1", "kinetic_energy_and_motion": "O 76%, B 24%"}, {"frequency_cm-1": 748, "symmetry": "A1", "area_percent_of_strongest": 1, "kinetic_energy_and_motion": "O 60%, B 40%; stretches B–O"}, {"frequency_cm-1": 767, "symmetry": "B1", "area_percent_of_strongest": "<1", "kinetic_energy_and_motion": "O 68%, B 32%; stretches B–O"}, {"frequency_cm-1": 770, "symmetry": "A2", "area_percent_of_strongest": "<1", "kinetic_energy_and_motion": "O 80%, B 20%"}, {"frequency_cm-1": 778, "symmetry": "B2", "area_percent_of_strongest": "<1", "kinetic_energy_and_motion": "O 74%, B 26%; stretches B–O"}, {"frequency_cm-1": 788, "symmetry": "A1", "area_percent_of_strongest": 19, "kinetic_energy_and_motion": "O 95%"}, {"frequency_cm-1": 789, "symmetry": "B2", "area_percent_of_strongest": 1, "kinetic_energy_and_motion": "O 91%"}, {"frequency_cm-1": 803, "symmetry": "A2", "area_percent_of_strongest": "<1", "kinetic_energy_and_motion": "O 87%"}, {"frequency_cm-1": 806, "symmetry": "A1", "area_percent_of_strongest": "<1", "kinetic_energy_and_motion": "O 89%"}, {"frequency_cm-1": 810, "symmetry": "B1", "area_percent_of_strongest": "<1", "kinetic_energy_and_motion": "O 77%, B 23%; stretches B–O"}, {"frequency_cm-1": 811, "symmetry": "B2", "area_percent_of_strongest": "<1", "kinetic_energy_and_motion": "O 83%, B 17%; stretches B–O"}, {"frequency_cm-1": 871, "symmetry": "B1", "area_percent_of_strongest": "<1", "kinetic_energy_and_motion": "O 73%, B 27%; stretches B–O"}, {"frequency_cm-1": 874, "symmetry": "A2", "area_percent_of_strongest": "<1", "kinetic_energy_and_motion": "O 71%, B 29%"}, {"frequency_cm-1": 878, "symmetry": "B2", "area_percent_of_strongest": "<1", "kinetic_energy_and_motion": "B 63%, O 37%; stretches B–O"}, {"frequency_cm-1": 878, "symmetry": "A1", "area_percent_of_strongest": "<1", "kinetic_energy_and_motion": "B 63%, O 37%; stretches B–O"}, {"frequency_cm-1": 886, "symmetry": "B1", "area_percent_of_strongest": "<1", "kinetic_energy_and_motion": "O 61%, B 39%; stretches B–O"}, {"frequency_cm-1": 900, "symmetry": "A1", "area_percent_of_strongest": 2, "kinetic_energy_and_motion": "B 58%, O 42%; stretches B–O"}, {"frequency_cm-1": 901, "symmetry": "B2", "area_percent_of_strongest": "<1", "kinetic_energy_and_motion": "O 68%, B 32%; stretches B–O"}, {"frequency_cm-1": 917, "symmetry": "A2", "area_percent_of_strongest": 2, "kinetic_energy_and_motion": "B 63%, O 37%; stretches B–O"}, {"frequency_cm-1": 930, "symmetry": "B1", "area_percent_of_strongest": 3, "kinetic_energy_and_motion": "B 79%, O 21%; stretches B–O"}, {"frequency_cm-1": 930, "symmetry": "B1", "area_percent_of_strongest": "<1", "kinetic_energy_and_motion": "B 51%, O 49%; stretches B–O"}, {"frequency_cm-1": 934, "symmetry": "B2", "area_percent_of_strongest": "<1", "kinetic_energy_and_motion": "B 83%, O 17%; stretches B–O"}, {"frequency_cm-1": 945, "symmetry": "B2", "area_percent_of_strongest": 6, "kinetic_energy_and_motion": "B 76%, O 24%; stretches B–O"}, {"frequency_cm-1": 954, "symmetry": "A2", "area_percent_of_strongest": "<1", "kinetic_energy_and_motion": "B 76%, O 24%; stretches B–O"}, {"frequency_cm-1": 958, "symmetry": "B1", "area_percent_of_strongest": 1, "kinetic_energy_and_motion": "B 56%, O 44%; stretches B–O"}, {"frequency_cm-1": 968, "symmetry": "A1", "area_percent_of_strongest": 4, "kinetic_energy_and_motion": "B 80%, O 20%; stretches B–O"}, {"frequency_cm-1": 974, "symmetry": "B1", "area_percent_of_strongest": 1, "kinetic_energy_and_motion": "B 74%, O 26%; stretches B–O"}, {"frequency_cm-1": 980, "symmetry": "A2", "area_percent_of_strongest": "<1", "kinetic_energy_and_motion": "O 60%, B 40%; stretches B–O"}, {"frequency_cm-1": 984, "symmetry": "B2", "area_percent_of_strongest": 3, "kinetic_energy_and_motion": "B 66%, O 33%; stretches B–O"}, {"frequency_cm-1": 1007, "symmetry": "B1", "area_percent_of_strongest": 3, "kinetic_energy_and_motion": "B 68%, O 32%; stretches B–O"}, {"frequency_cm-1": 1008, "symmetry": "A1", "area_percent_of_strongest": 9, "kinetic_energy_and_motion": "B 73%, O 26%; stretches B–O"}, {"frequency_cm-1": 1010, "symmetry": "A2", "area_percent_of_strongest": "<1", "kinetic_energy_and_motion": "B 76%, O 24%; stretches B–O"}, {"frequency_cm-1": 1025, "symmetry": "B2", "area_percent_of_strongest": 5, "kinetic_energy_and_motion": "B 81%, O 19%; stretches B–O"}, {"frequency_cm-1": 1036, "symmetry": "A2", "area_percent_of_strongest": 1, "kinetic_energy_and_motion": "B 72%, O 28%; stretches B–O"}, {"frequency_cm-1": 1039, "symmetry": "A1", "area_percent_of_strongest": 8, "kinetic_energy_and_motion": "B 72%, O 28%; stretches B–O"}, {"frequency_cm-1": 1040, "symmetry": "A1", "area_percent_of_strongest": 2, "kinetic_energy_and_motion": "B 60%, O 40%; stretches B–O"}, {"frequency_cm-1": 1040, "symmetry": "B1", "area_percent_of_strongest": 2, "kinetic_energy_and_motion": "B 77%, O 23%; stretches B–O"}, {"frequency_cm-1": 1043, "symmetry": "B2", "area_percent_of_strongest": 2, "kinetic_energy_and_motion": "B 59%, O 40%; stretches B–O"}, {"frequency_cm-1": 1074, "symmetry": "A2", "area_percent_of_strongest": 4, "kinetic_energy_and_motion": "B 66%, O 34%; stretches B–O"}, {"frequency_cm-1": 1085, "symmetry": "B1", "area_percent_of_strongest": 2, "kinetic_energy_and_motion": "B 58%, O 42%; stretches B–O"}, {"frequency_cm-1": 1086, "symmetry": "B2", "area_percent_of_strongest": "<1", "kinetic_energy_and_motion": "B 58%, O 42%; stretches B–O"}, {"frequency_cm-1": 1090, "symmetry": "A1", "area_percent_of_strongest": 1, "kinetic_energy_and_motion": "B 77%, O 23%; stretches B–O"}, {"frequency_cm-1": 1091, "symmetry": "A2", "area_percent_of_strongest": "<1", "kinetic_energy_and_motion": "B 77%, O 23%; stretches B–O"}, {"frequency_cm-1": 1126, "symmetry": "A1", "area_percent_of_strongest": 1, "kinetic_energy_and_motion": "O 57%, B 43%; stretches B–O"}, {"frequency_cm-1": 1128, "symmetry": "A2", "area_percent_of_strongest": "<1", "kinetic_energy_and_motion": "O 56%, B 44%; stretches B–O"}, {"frequency_cm-1": 1247, "symmetry": "B1", "area_percent_of_strongest": "<1", "kinetic_energy_and_motion": "B 63%, O 37%; stretches B–O"}, {"frequency_cm-1": 1328, "symmetry": "B2", "area_percent_of_strongest": "<1", "kinetic_energy_and_motion": "B 66%, O 34%; stretches B–O"}], "optical_modes_by_where_symmetry_allows_them": {"Raman": "30A2", "Raman and infrared": "29A1 + 29B1 + 29B2"}, "mean_electronic_permittivity": 4.15}, "measured": ["Measured on BiB3O6 (monoclinic, C2): electronic permittivity 2.9 (single crystal, along b, 300 K, polarized IR reflectivity)."], "structure": {"cell": {"a": 18.464, "b": 4.461, "c": 4.288}, "sites": [["Bi", "4a", 0.1622, 0.1548, 0], ["B", "4a", 0.0016, 0.8245, 0.0808], ["B", "4a", 0.0723, 0.6717, 0.5529], ["B", "4a", 0.2128, 0.634, 0.5298], ["O", "4a", 0.0181, 0.8722, 0.7263], ["O", "4a", 0.0602, 0.3617, 0.628], ["O", "4a", 0.0679, 0.7365, 0.2231], ["O", "4a", 0.1458, 0.7572, 0.6621], ["O", "4a", 0.2116, 0.3093, 0.5374], ["O", "4a", 0.2244, 0.7466, 0.2114]], "relaxed_in": "r²SCAN", "starting_structure": "a calculated one from the Materials Project"}, "ground_state": {"method": "r²SCAN", "program": "dft", "energy_above_hull_meV_per_atom": 0, "magnetic_order": "none"}, "notes_on_the_results": {"notes": ["Its lines under 50 cm⁻¹ aren't counted among the strongest, in the shares or in the efficiencies. They lie close to the laser's own line, and their areas go nearly as the inverse square of an unsure frequency. As calculated, and in percent of the strongest line above 50 cm⁻¹, those areas are 3 at 47 and 14 at 50 cm⁻¹.", "In the vibration at 100 cm⁻¹, with the largest move of an atom taken as 0.1 Å, the first-order changes of length include −0.07 to +0.09 Å for Bi–O (2.29 to 2.73 Å long, and changing most at 2.63).", "For the three strongest lines above 50 cm⁻¹, the sites with at least 15% of the kinetic energy are: Bi (36%) in the A1 line at 100 cm⁻¹; Bi (97%) in the A1 line at 128 cm⁻¹; O6 (45%) and O5 (18%) in the A1 line at 185 cm⁻¹. An element's sites are numbered in the structure's order.", "The remaining notes are on the crystal's structure and ground state.", "Without spin–orbit coupling, a wide gap in r²SCAN of an oxide of Bi is typically within about 10% of the measured edge of absorption."]}, "run_times": {"this_property": ["r²SCAN DFPT Γ-point phonons, permittivity and Born charges with their ground state (40 atoms, 30 k-points, further k-points of its own for the field's response): 2.3 min on 16 vCPUs (AMD EPYC).", "r²SCAN DFPT Raman tensors and χ⁽²⁾ with their ground state (40 atoms, 16 k-points, 50-point k-mesh for the density and further k-points of its own for the field's response): 2.7 min on 16 vCPUs (AMD EPYC).", "Together these used 80 vCPU-minutes."]}}